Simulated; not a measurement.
{"formula": "Pd5AuAl3", "space_group": "P6_3/mcm", "property": "Bader charges", "method": {"name": "r²SCAN, with Bader's analysis of the density", "program": "our DFT code", "known_error": "In our tests on over 100 crystals, our DFT code's and VASP's mean charges of an element differed by 0.01 e in the median, and by about 0.3 e at most, in perchlorates, where our DFT code's match a calculation with all the electrons."}, "notes": ["Sites are numbered by element in the order of the structure's list, and are given only where an element's atoms differ by 0.05 e or more.", "A Bader charge is not an oxidation state: in a salt it's usually smaller, and in an alloy it also counts how the atoms share the space.", "Our own script averages the atoms' charges, and gives any maximum of the density on a bond between two like atoms of a non-metal or metalloid to those atoms.", "Electrons between the atoms, as in an electride, count as an atom's unless the density has a maximum there.", "The values leave out spin–orbit coupling."], "structure": {"cell": {"a": 7.477, "c": 5.496}, "sites": [["Pd", "4d", "1/3", "2/3", 0], ["Pd", "6g", 0.3238, 0, 0.25], ["Au", "2b", 0, 0, 0], ["Al", "6g", 0.6491, 0, 0.25]], "relaxed_in": "r²SCAN", "starting_structure": "a calculated one from the Alexandria database"}, "values": {"mean_charges_e": {"Pd": -0.98, "Au": -0.52, "Al": 1.81}, "charges_of_unlike_sites_e": {"Pd1": -0.62, "Pd2": -1.22}, "mean_basin_volumes_Å3": {"Pd": 18.8, "Au": 18.4, "Al": 6.9}}, "ground_state": {"method": "r²SCAN", "program": "our DFT code", "energy_above_hull_meV_per_atom": 63, "magnetic_order": "none"}, "run_times": {"this_property": ["Our DFT code, r²SCAN single point with Bader charges (18 atoms, 441 k-points): 73 s on 4 vCPUs (Intel Xeon)."]}}